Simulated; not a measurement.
{"formula": "Tb2S3", "space_group": "Pnma", "property": "point defect", "of": {"defect": "interstitial Tb"}, "method": {"name": "HSE06 supercell at one k-point, with the atoms held where r²SCAN left them after a search in PBEsol, and corrected for its size, with the 4f electrons of Tb held in the core, as many as Tb³⁺ has", "program": "VASP 6.6.1, with our DFT code for the band gap and the permittivities, and pydefect 0.10.1 for the correction", "known_error": "This sort of defect wasn't checked systematically, but donors' levels deeper than 0.1 eV were 0.3 eV from measured ones on average, and anion vacancies' 0.5 eV; any level at which the 4f shell of Tb gains or loses an electron is missing, and so is any charge that needs one."}, "notes": ["Charges from +3 to +1 were calculated, in a supercell of 60 atoms whose images lie 10.5 Å apart. There, at one mean-value k-point, away from Γ, VASP relaxed eight defect structures with PBEsol, and then, with r²SCAN, the best at each charge that the defect held. A relaxation stops, often at its first step in the second functional, once it is predicted to gain under 4 meV more in the first or 8 meV in the second, and that gain is counted. One that runs out of steps may have up to 50 meV left. The size correction (after Kumagai and Oba) uses a static permittivity of 16.9 to 18.4 by axis.", "Only its likeliest places were calculated, so a lower one may have been missed. Only the nearest neighbours are listed, so longer bonds may be left out.", "A shallow level's depth isn't the hybrid's own, since the model takes its mass and permittivity from the study in r²SCAN.", "The remaining notes are on the crystal's structure and ground state.", "Tb is calculated as trivalent, with its 4f electrons held in the core, so their moment and levels are left out. Its PAW file is pslibrary's, regenerated with an added f projector that was set by agreement with VASP."], "caution": "Some of these results are doubtful; see the notes after them.", "values": {"host_band_gap_eV": 1.32, "stable_charges": [3, 2, 1, 0], "further_charges_may_be_stable": true, "transition_levels": [{"charges": "+3/+2", "above_valence_band_eV": 1.14, "below_conduction_band_eV": 0.18, "kind": "shallow donor"}, {"charges": "+2/+1", "above_valence_band_eV": 1.24, "below_conduction_band_eV": 0.08, "kind": "shallow donor"}, {"charges": "+1/0", "above_valence_band_eV": 1.3, "below_conduction_band_eV": 0.02, "kind": "shallow donor"}]}, "structure": {"cell": {"a": 10.676, "b": 3.886, "c": 10.503}, "sites": [["Tb", "4c", 0.01, 0.25, 0.1866], ["Tb", "4c", 0.1919, 0.25, 0.504], ["S", "4c", 0.1193, 0.25, 0.9444], ["S", "4c", 0.2724, 0.25, 0.1961], ["S", "4c", 0.454, 0.25, 0.8731]], "relaxed_in": "r²SCAN", "starting_structure": "a calculated one from the Materials Project"}, "ground_state": {"method": "r²SCAN", "program": "our DFT code", "energy_above_hull_meV_per_atom": 0, "magnetic_order_without_4f_moments": "none"}, "notes_on_the_results": {"notes": ["VASP then ran HSE06 on two of the defect's structures and on the perfect cell, with the atoms held. Those are the states that were stable in r²SCAN or might become so, and the hybrid hasn't tested any other charge. The valence-band top is the perfect cell's highest level, moved by r²SCAN's step from its k-point to the true top, and the gap of 1.3 eV is HSE06's by our DFT code. The 4f electrons of Tb are held in the core, so any band edge, level or trapping that they would bring is left out.", "As the Fermi level rises through the gap, the defect's charge goes from +3 to +2, then +1, then 0. (+3/+2) is shallow: no deeper state of its electron was found, and a hydrogen-like model with a calculated band mass of 0.45 free-electron masses binds it by roughly 0.18 eV. (+2/+1) is shallow: no deeper state of its electron was found, and a hydrogen-like model with a calculated band mass of 0.45 free-electron masses binds it by roughly 0.082 eV. (+1/0) is shallow: no supercell had that charge, and a hydrogen-like model with a calculated band mass of 0.45 free-electron masses binds it by roughly 0.02 eV. No negative state was found to be stable in the gap.", "Counting from the valence-band top, the study from r²SCAN's energies, in the same gap, has (+3/+2) shallow, about 0.18 eV from the conduction-band bottom by a hydrogen-like model; (+2/+1) shallow, about 0.082 eV from the conduction-band bottom by a hydrogen-like model; (+1/0) shallow, about 0.02 eV from the conduction-band bottom by a hydrogen-like model.", "At a charge of +3, it has 5 S at 2.44 to 2.97 Å.", "In HSE06 some of the charge is in a band at a charge of +2, so that state is left out.", "No run was made at a charge of 0, so a deeper state there isn't ruled out. No run was made at a negative charge, since the search stops where PBEsol shows no level of the defect's own for more electrons, so such a state isn't ruled out.", "These further numbers aren't settled. A state at a charge of +2 isn't counted, since some of the charge is in a band. If it is counted, then by HSE06's own states, at +3 and +2, (+3/+2) lies 0.07 eV below the conduction-band bottom. The energy of so spread an electron depends on the cell. At its one k-point, the perfect crystal's lowest empty level lies 0.44 eV above the conduction-band bottom, and the electron gains up to 0.10 eV by exchange with itself.", "The remaining notes are on the crystal's structure and ground state.", "At its size, the gap in r²SCAN is typically 20 to 40% too narrow, by our tests, and can be under half the real one."]}, "run_times": {"this_property": ["Our DFT code, r²SCAN single point (20 atoms, 24 k-points): 10 s on 4 vCPUs (AMD EPYC).", "Our DFT code, HSE06 single point (20 atoms, 32 k-points): 84 s on 32 vCPUs (AMD EPYC).", "Our DFT code, r²SCAN single point with band energies (20 atoms, 48 k-points, bands at 4 k-points): 20 s on 4 vCPUs (AMD EPYC).", "Our DFT code, r²SCAN DFPT Γ-point phonons, permittivity and Born charges with their ground state (20 atoms, 72 k-points, 432-point k-mesh for the field's response in a reduced basis): 13 min on 16 vCPUs (AMD EPYC).", "pydefect, finite-size charge corrections, 11 runs: 2 to 3 s each on 4 vCPUs (AMD EPYC), summing to 30 s.", "Its runs, timed or not, include those on the perfect crystal, and the semilocal search for the defect's structures."]}}